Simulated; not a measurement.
{"formula": "Ba2GaSb2", "space_group": "Ibam", "property": "electric field gradients and quadrupole couplings", "method": {"name": "r²SCAN+rVV10", "program": "dft", "known_error": "In our tests on 74 crystals, 83 quadrupole couplings of various elements lay typically 10% from the measured ones, and within 25% four times in five, though small ones can be far off."}, "notes": ["The gradients are for atoms at rest. Vzz is the tensor's principal value of largest size. A coupling is the size of eQVzz/h, for the isotope's tabulated quadrupole moment Q (Stone, IAEA, INDC(NDS)-0833, 2021).", "Spin–orbit coupling is left out, which can move the gradients at and beside Sb. In our tests it moved some heavy elements' by next to nothing, and Bi's in Bi₂Se₃ by over half."], "caution": "Some of these results are doubtful; see the notes after them.", "structure": {"cell": {"a": 7.193, "b": 14.219, "c": 7.082}, "sites": [["Ba", "8j", 0.2029, 0.3628, 0], ["Ga", "4a", 0, 0, 0.25], ["Sb", "8j", 0.2104, 0.1146, 0]], "relaxed_in": "r²SCAN+rVV10", "starting_structure": "a calculated one from the Alexandria database"}, "values": {"sites": {"Ba": {"Vzz_1e21_V_per_m2": -1.83, "asymmetry": 0.94, "isotope": "137Ba", "quadrupole_coupling_size_MHz": 10.5, "highest_NQR_line_MHz": 5.95}, "Ga": {"Vzz_1e21_V_per_m2": -0.29, "asymmetry": 0.4, "isotope": "69Ga", "quadrupole_coupling_size_MHz": 1.21, "highest_NQR_line_MHz": 0.619}, "Sb": {"Vzz_1e21_V_per_m2": -20.9, "asymmetry": 0.61, "Vzz_axis": "at 89° to its shortest bond (to Ga)", "isotope": "121Sb", "quadrupole_coupling_size_MHz": 274, "highest_NQR_line_MHz": 77.3}}}, "ground_state": {"method": "r²SCAN+rVV10", "program": "dft", "energy_above_hull_meV_per_atom": 63, "magnetic_order": "none"}, "notes_on_the_results": {"notes": ["By Löwdin's projections, Sb's p orbital along the axis of Vzz holds 1.42 electrons, and the two across it 1.16 each on average. These counts move charge from anions to cations, so they compare only between sites with like neighbours, and to about 0.03 electron. In our tests such counts followed large changes of a gradient, but not always those of about 10%.", "At Ba and Ga, a coarser mesh of k-points may change the gradient by up to a quarter, or by 0.04 × 10²¹ V/m² where it is small.", "Where the asymmetry is near 1, Vzz's sign and axis say little."]}, "run_times": {"this_property": ["r²SCAN+rVV10 single point with electric field gradients, 2 runs (10 atoms): 22 s (600 k-points) and 27 s (1,024 k-points) on 16 vCPUs (AMD EPYC).", "r²SCAN+rVV10 single point (10 atoms, 245 k-points): 15 s on 16 vCPUs (AMD EPYC).", "Together these used 17 vCPU-minutes."]}}